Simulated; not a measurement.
{"formula": "Ti6IrGa5", "space_group": "Immm", "property": "relaxed structure and formation energy", "method": {"name": "r²SCAN", "program": "dft", "known_error": "On alloys and other crystals with few anions or none in our tests, it missed measured formation enthalpies by 0.05 eV per atom and volumes by 1.5% on average. Its competing phases and elements may have used any of our builds. Put on one zero, their energies agreed within 0.13 meV per atom in nine of ten, but about one magnetic run in fifty ended in another state."}, "notes": ["A learned potential took the relaxation's first steps, and DFT finished it. No distortion of lower symmetry was looked for, except any that an order of spins or orbitals brings, so the crystal may be unstable against one.", "The values with spin–orbit coupling rest on a further run, with no atom moved and the spins started along c. All the others leave it out.", "The hull is built from a list of measured and predicted phases of these elements, in the same method. Most of those were relaxed by a learned potential and then loosely by DFT, which in a few left the potential's cell as it was.", "In our tests the cohesive energies of 22 transition metals missed by 0.4 eV per atom on average, and a compound carries its elements' errors in proportion.", "The states at the Fermi level are averaged over about 0.1 eV.", "A label such as Ti1 counts that element's sites, in the structure's order.", "The formation energy is relative to ω-Ti (lower in r²SCAN than its usual form), fcc Ir and α-Ga.", "Our list of phases has no other structure of this formula, so none was compared."], "caution": "Some of these results are doubtful; see the notes after them.", "structure": {"cell": {"a": 3.934, "b": 7.85, "c": 11.885}, "sites": [["Ti", "4g", 0, 0.2436, 0], ["Ti", "8l", 0, 0.2537, 0.3333], ["Ir", "2b", 0, 0.5, 0.5], ["Ga", "2c", 0.5, 0.5, 0], ["Ga", "4i", 0, 0, 0.1635], ["Ga", "4j", 0.5, 0, 0.3377]], "relaxed_in": "r²SCAN", "before_relaxation": {"source": "a calculated one from the Alexandria database", "space_group": "Immm", "cell": {"a": 3.953, "b": 7.894, "c": 11.966}, "sites": [["Ti", "4g", 0, 0.2431, 0], ["Ti", "8l", 0, 0.2539, 0.3333], ["Ir", "2b", 0, 0.5, 0.5], ["Ga", "2c", 0.5, 0.5, 0], ["Ga", "4i", 0, 0, 0.1642], ["Ga", "4j", 0.5, 0, 0.3376]]}}, "values": {"formation_energy_eV_per_atom": -0.59, "energy_above_hull_meV_per_atom": 15, "cohesive_energy_eV_per_atom": 4.71, "band_gap_eV": 0.0, "states_at_fermi_level_per_eV_per_atom": 0.65, "unenhanced_sommerfeld_coefficient_mJ_per_K2_per_mol_of_atoms": 1.54, "density_g_per_cm3": 7.49, "volume_Å3_per_atom": 15.29, "magnetic_order": "antiferromagnetic", "kind_of_order_is_decided_in_this_method": false, "net_moment_μB_per_formula_unit": 0.0, "formation_energy_with_spin_orbit_eV_per_atom": -0.591, "band_gap_with_spin_orbit_eV": 0.0, "states_at_fermi_level_with_spin_orbit_per_eV_per_atom": 0.62, "dimensions_of_bonding": 3, "is_polar": false, "nearest_neighbours_Å": {"Ti–Ga": 2.73, "Ti–Ir": 2.74, "Ga–Ga": 2.75}, "neighbours": {"Ti1": "6 Ga (2 at 2.73, 2 at 2.79 and 2 at 2.81 Å), 2 Ir at 2.74 Å and 4 Ti at 2.79 Å [cuboctahedron]", "Ti2": "7 Ga at 2.76 to 2.84 Å, 1 Ir at 2.77 Å and 4 Ti at 2.79 Å [cuboctahedron]", "Ir": "8 Ti (4 at 2.74 and 4 at 2.77 Å) and 4 Ga at 2.77 Å [cuboctahedron]", "Ga1": "4 Ga at 2.75 Å and 8 Ti at 2.81 Å [cuboctahedron]", "Ga2": "8 Ti (2 at 2.73, 4 at 2.76 and 2 at 2.84 Å), 2 Ir at 2.77 Å and 2 Ga at 2.86 Å [cuboctahedron]", "Ga3": "4 Ga (2 at 2.75 and 2 at 2.86 Å) and 8 Ti (2 at 2.79, 4 at 2.80 and 2 at 2.81 Å) [cuboctahedron]"}, "shortest_distances_of_other_pairs_Å": {"Ir–Ir": 3.93}, "lowest_mixture_of_other_formulas": [{"formula": "TiGa", "space_group": "P4/mmm", "share_of_atoms": 0.417, "formation_energy_eV_per_atom": -0.527, "structure_is_from": "the Materials Project"}, {"formula": "Ti5Ga3", "space_group": "I4/mcm", "share_of_atoms": 0.333, "formation_energy_eV_per_atom": -0.507, "structure_is_from": "the Materials Project"}, {"formula": "TiIrGa", "space_group": "P-62m", "share_of_atoms": 0.25, "formation_energy_eV_per_atom": -0.865, "structure_is_from": "Alexandria"}], "energy_above_that_mixture_meV_per_atom": 15}, "notes_on_the_results": {"notes": ["The relaxed crystal is itself among the listed phases, one from Alexandria.", "The magnetic order is undecided, since the lowest states are too close to rank with confidence. Only some starts reach its moments, and DFT often gives such a metal moments that the real one lacks, so this one's may not be real."]}, "run_times": {"relaxation_and_ground_state": ["The learned potential PET-MAD, first guess at the structure, which DFT may not use (12 atoms): 11 s on 4 vCPUs (Intel Xeon).", "r²SCAN single point, 11 runs: from 11 s (12 atoms, 189 k-points, light settings) to 4.9 min (24 atoms, 144 k-points, spin-polarised, light settings) on 4 vCPUs, summing to 11 min.", "r²SCAN single point, 3 runs (spin-polarised): from 10 s (12 atoms, 189 k-points, light settings) to 96 s (24 atoms, 320 k-points) on 16 vCPUs, summing to 2.8 min.", "r²SCAN relaxation (12 atoms, 288 k-points, 5 steps): 27 s on 4 vCPUs (Intel Xeon 6975P-C).", "r²SCAN single point with band energies (24 atoms, 320 k-points, bands at 213 k-points, spin-polarised): 90 s on 16 vCPUs (AMD EPYC).", "r²SCAN single point with density of states (24 atoms, 60 k-points, 480-point k-mesh for the density of states, spin-polarised): 43 s on 16 vCPUs (Intel Xeon).", "r²SCAN+SOC single point with density of states (24 atoms, 60 k-points, 480-point k-mesh for the density of states): 61 s on one H100 GPU.", "Together these used 2.1 vCPU-hours and 61 s of an H100."]}}